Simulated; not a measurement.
{"material": "Ce(001) on Zr-ended ZrB₂(0001) (aluminium diboride structure)", "family": "metal films on borides", "design": {"metal": "Ce(001)", "substrate": "ZrB2(0001):Zr"}, "interface": "Ce(001) on Zr-ended ZrB₂(0001) (aluminium diboride structure)", "metal_structure": "fcc", "model": "A clean film on a clean face, at 0 K. It is strained to a common cell with at least six of its atoms to a layer, and never to a smaller one or a multiple of that, even where the two lattices match, so it usually meets the face at many different sites. The work of adhesion is the work to part them, or twice the metal's surface energy if that is less. The contact angle follows from it by the Young–Dupré equation.", "method": "r²SCAN+rVV10 with PAW at 450 eV, in the DFT code. The learned potential PET-MAD searched for the face's reconstruction and the film's placing, and DFT relaxed the lowest that it found, with the ceramic's lower half held and the film's outer layers rigid. There is no dipole correction. Each material's crystal and surface energy, and an insulator's band edges, were calculated once beforehand, and aren't among this design's timed runs.", "check_against_measurements": {"summary": "The work of adhesion was compared with published wetting, mostly read at second hand (Samsonov 1973, Passerone 2006 and 2007, and others). Nearly all is of liquid drops, whose works were divided by 0.78, the median ratio of the liquids' measured tensions to the calculated surface energies. On 18 pairs, changes were 1.21 J/m² off, against 1.36 for predicting none. All 18 were calculated to wet fully, though 13 were measured at over 90°, perhaps on oxidised faces. Each value is then twice the metal's surface energy, whatever the substrate. With one disputed pair, Cu on TiB₂, the method is no better than predicting no change. The height is unchecked. Those pairs are all on TiB₂, ZrB₂ and HfB₂, so the other borides are unchecked, as are films of Sb, Bi and compounds.", "properties": {"work of adhesion": {"bar": "missed, with an error in a change of 1.21 J/m² where at most 0.45 was allowed, and 55% of signs right where 80% were needed", "least_change_taken_as_resolved": "1.3 J/m²"}}}, "caution": "Some of these results are doubtful; see the notes after them.", "work_of_adhesion_J_per_m2": 2.82, "work_to_part_J_per_m2": 2.82, "work_to_part_before_sides_relax_J_per_m2": 2.94, "work_to_part_by_PET_MAD_J_per_m2": 2.48, "contact_angle_degrees": 22, "metal_surface_energy_J_per_m2": 1.46, "ceramic_surface_energy_mean_of_both_faces_J_per_m2": 4.35, "first_layer_above_highest_ceramic_atom_angstrom": 2.89, "first_layer_to_nearest_ceramic_atom": {"Ce–B": {"least_angstrom": 4.6, "mean_angstrom": 4.72}, "Ce–Zr": {"least_angstrom": 2.96, "mean_angstrom": 3.18}}, "in_the_top_angstrom_of_a_cell_of_the_bare_face": "1 Zr", "area_angstrom2": 104.0, "film_principal_strains": [0.0406, -0.0635], "angle_as_laid_between_film_shortest_in_plane_bond_and_face_shortest_repeat_degrees": 15.3, "k_mesh": [3, 3, 1], "structure_relaxed_by_PET_MAD": {"cell_angstrom": [[-9.492, 0.0, 0.0], [3.164, -10.96, 0.0], [0.0, 0.0, 29.823]], "elements": ["B", "B", "B", "B", "B", "B", "B", "B", "B", "B", "B", "B", "B", "B", "B", "B", "B", "B", "B", "B", "B", "B", "B", "B", "Zr", "Zr", "Zr", "Zr", "Zr", "Zr", "Zr", "Zr", "Zr", "Zr", "Zr", "Zr", "B", "B", "B", "B", "B", "B", "B", "B", "B", "B", "B", "B", "B", "B", "B", "B", "B", "B", "B", "B", "B", "B", "B", "B", "Zr", "Zr", "Zr", "Zr", "Zr", "Zr", "Zr", "Zr", "Zr", "Zr", "Zr", "Zr", "B", "B", "B", "B", "B", "B", "B", "B", "B", "B", "B", "B", "B", "B", "B", "B", "B", "B", "B", "B", "B", "B", "B", "B", "Zr", "Zr", "Zr", "Zr", "Zr", "Zr", "Zr", "Zr", "Zr", "Zr", "Zr", "Zr", "Ce", "Ce", "Ce", "Ce", "Ce", "Ce", "Ce", "Ce", "Ce", "Ce", "Ce", "Ce", "Ce", "Ce", "Ce", "Ce", "Ce", "Ce", "Ce", "Ce", "Ce", "Ce", "Ce", "Ce", "Ce", "Ce", "Ce", "Ce", "Ce", "Ce", "Ce", "Ce", "Ce", "Ce", "Ce", "Ce", "Ce", "Ce", "Ce", "Ce"], "positions_angstrom": [[-4.745, -6.394, 5.5], [-6.327, -3.653, 5.5], [-7.909, -0.913, 5.5], [-1.581, -6.394, 5.5], [-3.163, -3.653, 5.5], [-4.745, -0.913, 5.5], [-3.163, -9.134, 5.5], [1.583, -6.394, 5.5], [0.001, -3.653, 5.5], [-1.581, -0.913, 5.5], [0.001, -9.134, 5.5], [-6.327, -9.134, 5.5], [-3.165, -7.306, 5.5], [-4.747, -4.566, 5.5], [-6.328, -1.826, 5.5], [-0.001, -7.306, 5.5], [-1.583, -4.566, 5.5], [-3.165, -1.826, 5.5], [-1.583, -10.046, 5.5], [-6.328, -7.306, 5.5], [-7.91, -4.566, 5.5], [-0.001, -1.826, 5.5], [1.581, -10.046, 5.5], [-4.746, -10.046, 5.5], [-4.746, -8.22, 7.142], [-6.328, -5.48, 7.142], [-7.91, -2.74, 7.142], [-1.582, -8.22, 7.142], [-3.164, -5.48, 7.142], [-4.746, -2.74, 7.142], [-3.164, -10.96, 7.142], [1.582, -8.22, 7.142], [0.0, -5.48, 7.142], [-1.582, -2.74, 7.142], [0.0, -10.96, 7.142], [-6.328, -10.96, 7.142], [-4.746, -6.394, 8.954], [-6.328, -3.653, 8.954], [-7.91, -0.913, 8.954], [-1.582, -6.394, 8.954], [-3.164, -3.653, 8.954], [-4.746, -0.913, 8.954], [-3.164, -9.134, 8.954], [1.582, -6.394, 8.954], [0.0, -3.653, 8.954], [-1.582, -0.913, 8.954], [0.0, -9.134, 8.954], [-6.328, -9.134, 8.954], [-3.164, -7.307, 8.954], [-4.746, -4.567, 8.954], [-6.328, -1.827, 8.954], [0.0, -7.307, 8.954], [-1.582, -4.567, 8.954], [-3.164, -1.827, 8.954], [-1.582, -10.047, 8.954], [-6.328, -7.307, 8.954], [-7.91, -4.567, 8.954], [0.0, -1.827, 8.954], [1.582, -10.047, 8.954], [-4.746, -10.047, 8.954], [-4.744, -8.216, 10.737], [-6.324, -5.479, 10.728], [-7.908, -2.737, 10.725], [-1.585, -8.223, 10.736], [-3.164, -5.48, 10.73], [-4.747, -2.738, 10.73], [-6.33, 0.004, 10.736], [1.583, -8.22, 10.732], [0.001, -5.483, 10.727], [-1.585, -2.738, 10.724], [-3.169, 0.001, 10.732], [-0.0, 0.006, 10.727], [-4.739, -6.38, 12.516], [-6.325, -3.65, 12.501], [-7.916, -0.905, 12.502], [-1.582, -6.399, 12.504], [-3.162, -3.65, 12.506], [-4.757, -0.916, 12.516], [-3.168, -9.134, 12.526], [1.593, -6.395, 12.499], [-0.002, -3.657, 12.484], [-1.585, -0.909, 12.499], [-0.003, -9.141, 12.51], [-6.322, -9.125, 12.507], [-3.158, -7.302, 12.519], [-4.741, -4.562, 12.513], [-6.33, -1.826, 12.508], [-0.001, -7.314, 12.502], [-1.578, -4.567, 12.496], [-3.168, -1.832, 12.507], [-1.593, -10.056, 12.52], [-6.322, -7.296, 12.512], [-7.904, -4.566, 12.491], [-0.003, -1.816, 12.488], [1.577, -10.045, 12.501], [-4.747, -10.035, 12.514], [-4.734, -8.156, 14.268], [-6.331, -5.446, 14.262], [-7.947, -2.744, 14.199], [-1.571, -8.261, 14.256], [-3.115, -5.447, 14.25], [-4.747, -2.746, 14.265], [-6.388, -0.03, 14.28], [1.591, -8.229, 14.228], [0.024, -5.509, 14.208], [-1.545, -2.732, 14.218], [-3.176, -0.036, 14.245], [-0.015, 0.036, 14.23], [-6.942, -15.639, 16.923], [-5.837, -12.326, 17.243], [-9.131, -13.904, 17.076], [-10.858, -16.549, 17.254], [-7.338, -6.987, 17.18], [-8.633, -9.769, 17.112], [-11.307, -10.919, 17.213], [-3.622, -13.968, 17.036], [-11.435, -7.049, 17.057], [-4.866, -9.485, 17.119], [-4.101, -15.644, 19.187], [-4.234, -11.706, 19.437], [-6.766, -13.697, 19.578], [-8.683, -15.938, 19.608], [-4.74, -7.157, 19.531], [-6.761, -9.482, 19.341], [-9.176, -11.442, 19.484], [-11.116, -13.818, 19.556], [-9.359, -7.164, 19.187], [-11.696, -9.455, 19.537], [-6.393, -15.951, 22.013], [-6.71, -11.567, 22.013], [-8.925, -13.759, 22.013], [-11.139, -15.951, 22.013], [-7.026, -7.182, 22.013], [-9.241, -9.375, 22.013], [-11.456, -11.567, 22.013], [-4.179, -13.759, 22.013], [-11.772, -7.182, 22.013], [-4.495, -9.375, 22.013], [-4.021, -15.951, 24.323], [-4.337, -11.567, 24.323], [-6.552, -13.759, 24.323], [-8.766, -15.951, 24.323], [-4.653, -7.182, 24.323], [-6.868, -9.375, 24.323], [-9.083, -11.567, 24.323], [-11.298, -13.759, 24.323], [-9.399, -7.182, 24.323], [-11.614, -9.375, 24.323]]}, "structure_relaxed_by_DFT": {"cell_angstrom": [[-9.492, 0.0, 0.0], [3.164, -10.96, 0.0], [0.0, 0.0, 29.823]], "elements": ["B", "B", "B", "B", "B", "B", "B", "B", "B", "B", "B", "B", "B", "B", "B", "B", "B", "B", "B", "B", "B", "B", "B", "B", "Zr", "Zr", "Zr", "Zr", "Zr", "Zr", "Zr", "Zr", "Zr", "Zr", "Zr", "Zr", "B", "B", "B", "B", "B", "B", "B", "B", "B", "B", "B", "B", "B", "B", "B", "B", "B", "B", "B", "B", "B", "B", "B", "B", "Zr", "Zr", "Zr", "Zr", "Zr", "Zr", "Zr", "Zr", "Zr", "Zr", "Zr", "Zr", "B", "B", "B", "B", "B", "B", "B", "B", "B", "B", "B", "B", "B", "B", "B", "B", "B", "B", "B", "B", "B", "B", "B", "B", "Zr", "Zr", "Zr", "Zr", "Zr", "Zr", "Zr", "Zr", "Zr", "Zr", "Zr", "Zr", "Ce", "Ce", "Ce", "Ce", "Ce", "Ce", "Ce", "Ce", "Ce", "Ce", "Ce", "Ce", "Ce", "Ce", "Ce", "Ce", "Ce", "Ce", "Ce", "Ce", "Ce", "Ce", "Ce", "Ce", "Ce", "Ce", "Ce", "Ce", "Ce", "Ce", "Ce", "Ce", "Ce", "Ce", "Ce", "Ce", "Ce", "Ce", "Ce", "Ce"], "positions_angstrom": [[-4.745, -6.394, 5.5], [-6.327, -3.653, 5.5], [-7.909, -0.913, 5.5], [-1.581, -6.394, 5.5], [-3.163, -3.653, 5.5], [-4.745, -0.913, 5.5], [-3.163, -9.134, 5.5], [1.583, -6.394, 5.5], [0.001, -3.653, 5.5], [-1.581, -0.913, 5.5], [0.001, -9.134, 5.5], [-6.327, -9.134, 5.5], [-3.165, -7.306, 5.5], [-4.747, -4.566, 5.5], [-6.328, -1.826, 5.5], [-0.001, -7.306, 5.5], [-1.583, -4.566, 5.5], [-3.165, -1.826, 5.5], [-1.583, -10.046, 5.5], [-6.328, -7.306, 5.5], [-7.91, -4.566, 5.5], [-0.001, -1.826, 5.5], [1.581, -10.046, 5.5], [-4.746, -10.046, 5.5], [-4.746, -8.22, 7.142], [-6.328, -5.48, 7.142], [-7.91, -2.74, 7.142], [-1.582, -8.22, 7.142], [-3.164, -5.48, 7.142], [-4.746, -2.74, 7.142], [-3.164, -10.96, 7.142], [1.582, -8.22, 7.142], [0.0, -5.48, 7.142], [-1.582, -2.74, 7.142], [0.0, -10.96, 7.142], [-6.328, -10.96, 7.142], [-4.746, -6.394, 8.954], [-6.328, -3.653, 8.954], [-7.91, -0.913, 8.954], [-1.582, -6.394, 8.954], [-3.164, -3.653, 8.954], [-4.746, -0.913, 8.954], [-3.164, -9.134, 8.954], [1.582, -6.394, 8.954], [0.0, -3.653, 8.954], [-1.582, -0.913, 8.954], [0.0, -9.134, 8.954], [-6.328, -9.134, 8.954], [-3.164, -7.307, 8.954], [-4.746, -4.567, 8.954], [-6.328, -1.827, 8.954], [0.0, -7.307, 8.954], [-1.582, -4.567, 8.954], [-3.164, -1.827, 8.954], [-1.582, -10.047, 8.954], [-6.328, -7.307, 8.954], [-7.91, -4.567, 8.954], [0.0, -1.827, 8.954], [1.582, -10.047, 8.954], [-4.746, -10.047, 8.954], [-4.744, -8.217, 10.738], [-6.325, -5.479, 10.737], [-7.908, -2.74, 10.732], [-1.585, -8.224, 10.736], [-3.165, -5.481, 10.737], [-4.748, -2.741, 10.738], [-6.33, -0.0, 10.738], [1.582, -8.22, 10.732], [0.0, -5.483, 10.732], [-1.584, -2.74, 10.732], [-3.169, -0.002, 10.736], [-0.001, 0.003, 10.733], [-4.743, -6.388, 12.52], [-6.325, -3.651, 12.514], [-7.912, -0.91, 12.505], [-1.583, -6.403, 12.502], [-3.167, -3.654, 12.513], [-4.754, -0.919, 12.519], [-3.168, -9.134, 12.52], [1.589, -6.395, 12.5], [0.001, -3.656, 12.49], [-1.588, -0.913, 12.501], [-0.004, -9.141, 12.508], [-6.326, -9.126, 12.506], [-3.162, -7.307, 12.517], [-4.744, -4.564, 12.523], [-6.328, -1.828, 12.516], [-0.003, -7.315, 12.502], [-1.582, -4.571, 12.498], [-3.172, -1.831, 12.51], [-1.59, -10.055, 12.516], [-6.326, -7.3, 12.514], [-7.904, -4.566, 12.502], [-0.003, -1.823, 12.49], [1.574, -10.046, 12.499], [-4.746, -10.038, 12.508], [-4.746, -8.183, 14.23], [-6.333, -5.463, 14.242], [-7.934, -2.735, 14.199], [-1.575, -8.254, 14.217], [-3.132, -5.467, 14.228], [-4.749, -2.747, 14.261], [-6.366, -0.017, 14.238], [1.578, -8.228, 14.206], [0.015, -5.499, 14.176], [-1.56, -2.742, 14.189], [-3.167, -0.026, 14.225], [-0.02, 0.025, 14.19], [-6.905, -15.747, 16.983], [-5.928, -11.997, 17.051], [-8.909, -13.75, 17.146], [-10.848, -16.5, 17.235], [-7.369, -7.078, 17.195], [-8.633, -9.716, 17.204], [-11.374, -11.106, 17.184], [-3.726, -14.078, 17.206], [-11.281, -7.272, 17.133], [-4.816, -9.477, 17.165], [-4.137, -15.803, 19.37], [-4.146, -11.743, 19.558], [-6.631, -13.678, 19.538], [-8.67, -16.01, 19.63], [-4.652, -7.13, 19.463], [-6.7, -9.573, 19.444], [-9.051, -11.547, 19.515], [-11.12, -13.869, 19.344], [-9.265, -7.175, 19.397], [-11.59, -9.375, 19.389], [-6.312, -15.991, 21.837], [-6.629, -11.607, 21.837], [-8.844, -13.799, 21.837], [-11.058, -15.991, 21.837], [-6.945, -7.222, 21.837], [-9.16, -9.415, 21.837], [-11.375, -11.607, 21.837], [-4.098, -13.799, 21.837], [-11.691, -7.222, 21.837], [-4.414, -9.415, 21.837], [-3.94, -15.991, 24.148], [-4.256, -11.607, 24.148], [-6.471, -13.799, 24.148], [-8.686, -15.991, 24.148], [-4.572, -7.222, 24.148], [-6.787, -9.415, 24.148], [-9.002, -11.607, 24.148], [-11.217, -13.799, 24.148], [-9.318, -7.222, 24.148], [-11.533, -9.415, 24.148]]}, "notes_on_the_results": {"warnings": ["The first layer's atoms have moved sideways against one another by 0.5 Å in rms, so that layer has turned or rearranged under the rest of the film, and the results are for that structure. In PET-MAD this placing takes 2.48 J/m² to part, against a median of 2.48 for all 16."]}, "run_times": ["search of a film's placings with PET-MAD (148 atoms): 81 s on 16 vCPUs (Intel Xeon).", "r²SCAN+rVV10 relaxation of a slab, 13 runs (40 to 148 atoms): 3,583 to 6,844 s each on 16 vCPUs (AMD EPYC, Intel Xeon).", "r²SCAN+rVV10 relaxation of a slab, 2 runs (108 atoms): 62 to 125 s each on 16 vCPUs (AMD EPYC)."]}